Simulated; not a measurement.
{"formula": "NbMnGa2", "space_group": "P4/mmm", "property": "orbital make-up of the electronic states", "method": {"name": "r²SCAN, with Löwdin's projections of the states", "program": "our DFT code", "known_error": "In our tests on 61 crystals, our DFT code and VASP agreed within 0.05 eV on a centre and 1 point on a share nine times in ten, but another choice of orbitals often changes a share by 10 to 60% of itself, and typically moves a centre by 0.1 eV, or by 0.3 for an early metal's d and 0.7 for a metal's p."}, "notes": ["Our DFT code projects the states on free atoms' orbitals, made orthogonal by Löwdin's method, and our own script averages over energy, so counts and shares are approximate.", "A shell's centre is the mean energy of the middle 80% of its filled states, over all its element's atoms, and its marks are the means around their 10% and 90% points. Its count includes its share of the bonds, so a formally empty shell has one too.", "Energies are from the Fermi level, and states are counted down to −12 eV, or −17 for Nb 4d, Ga 4s and Ga 4p. A shell may have gaps between its marks, so its centre is a mean and needn't be a level. Weight in a distant band can pull a mark far out, and the centre too.", "Densities of states are of both spins, and are converged to about 5%, except beside narrow peaks and in dips. Those at the Fermi level are averaged over about 0.1 eV, so beside a steep edge they take in its tail.", "The rest of the states lies in shells that aren't named, such as most elements' outer s, or in no orbital, as between the atoms. Most metals' empty p shells aren't projected on, so their neighbours' counts and shares take in part of that weight.", "The remaining notes are on the crystal's structure and ground state.", "r²SCAN can give a metal moments that are too large, or that the real one lacks, and can choose the wrong order."], "values": {"filled_shells": {"Nb 4d": {"electrons_per_atom": 4.6, "centre_eV": -2.54, "lower_mark_eV": -6.0, "upper_mark_eV": -0.8}, "Mn 3d": {"electrons_per_atom": 5.6, "centre_eV": -2.81, "lower_mark_eV": -4.4, "upper_mark_eV": -1.0}, "Ga 4s": {"electrons_per_atom": 1.0, "centre_eV": -7.4, "lower_mark_eV": -10.0, "upper_mark_eV": -3.4}, "Ga 4p": {"electrons_per_atom": 2.3, "centre_eV": -3.86, "lower_mark_eV": -8.2, "upper_mark_eV": -1.2}}, "states_at_the_fermi_level_per_eV_per_atom": 0.29, "mean_states_per_eV_per_atom_in_ranges_from_the_fermi_level": {"−1.5 to 0 eV": 0.53, "−0.3 to 0 eV": 0.28, "0 to 0.3 eV": 0.33, "0 to 1.5 eV": 0.63}, "shares_at_the_fermi_level_percent": {"Nb 4d": 39, "Mn 3d": 33, "Ga 4p": 19, "Ga 4s": 3, "the rest": 6}, "states_at_the_fermi_level_per_eV_per_atom_of_its_element": {"Nb 4d": 0.45, "Mn 3d": 0.38, "Ga 4s": 0.02, "Ga 4p": 0.11}}, "structure": {"cell": {"a": 3.971, "c": 3.898}, "sites": [["Nb", "1a", 0, 0, 0], ["Mn", "1c", 0.5, 0.5, 0], ["Ga", "2e", 0, 0.5, 0.5]], "relaxed_in": "r²SCAN", "starting_structure": "a calculated one from the Alexandria database"}, "ground_state": {"method": "r²SCAN", "program": "our DFT code", "energy_above_hull_meV_per_atom": 11, "magnetic_order": "antiferromagnetic"}, "notes_on_the_results": {"notes": ["Within 1.5 eV of the Fermi level the density of states, per eV and atom and averaged over about 0.1 eV, is highest (0.91) at −1.25 eV. Within 1.5 eV of the Fermi level it is lowest (0.24) at −0.45 eV."]}, "run_times": {"this_property": ["Our DFT code, r²SCAN single point with density of states (8 atoms, 9×9×9 k-mesh, 17×17×17 k-mesh for the density of states, spin-polarised): 48 s on 16 vCPUs (Intel Xeon)."]}}